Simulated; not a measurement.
{"formula": "CsGdZnS3", "space_group": "Cmcm", "property": "Bader charges", "method": {"name": "r²SCAN+rVV10, with Bader's analysis of the density", "program": "our DFT code", "known_error": "In our tests on over 100 crystals, our DFT code's and VASP's mean charges of an element differed by 0.01 e in the median, and by about 0.3 e at most, in perchlorates, where our DFT code's match a calculation with all the electrons."}, "notes": ["A Bader charge is not an oxidation state: in a salt it's usually smaller, and in an alloy it also counts how the atoms share the space.", "Our own script averages the atoms' charges, and gives any maximum of the density on a bond between two like atoms of a non-metal or metalloid to those atoms.", "The remaining notes are on the crystal's structure and ground state.", "The gap in r²SCAN+rVV10 is typically 20 to 30% too narrow, by our tests.", "r²SCAN+rVV10 can choose the wrong magnetic order, or give one to a crystal that really has none."], "values": {"mean_charges_e": {"Cs": 0.83, "Gd": 1.93, "Zn": 0.86, "S": -1.2}, "mean_basin_volumes_Å3": {"Cs": 36.8, "Gd": 16.3, "Zn": 13.0, "S": 32.2}}, "structure": {"cell": {"a": 4.021, "b": 15.247, "c": 10.623}, "sites": [["Cs", "4c", 0, 0.2613, 0.25], ["Gd", "4a", 0, 0, 0], ["Zn", "4c", 0, 0.5412, 0.25], ["S", "4c", 0, 0.9499, 0.25], ["S", "8f", 0, 0.3832, 0.5626]], "relaxed_in": "r²SCAN+rVV10", "starting_structure": "a calculated one, made by putting other elements into a structure from the Materials Project or the Crystallography Open Database and relaxing it with the learned potential PET-OMat"}, "ground_state": {"method": "r²SCAN+rVV10", "program": "our DFT code", "energy_above_hull_meV_per_atom": 0, "magnetic_order": "antiferromagnetic"}, "run_times": {"this_property": ["Our DFT code, r²SCAN+rVV10 single point with Bader charges (24 atoms, 72 k-points, spin-polarised): 1.9 min on 16 vCPUs (Intel Xeon)."]}}